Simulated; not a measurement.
{"formula": "C24H28N2O6", "space_group": "P-1", "property": "band gap under pressure", "method": {"name": "r²SCAN+rVV10, from cells of slightly less and more volume with the shape and atoms relaxed, at 0 K", "program": "dft", "known_error": "In our tests of r²SCAN on nine mostly stiff crystals without moments, the gap's dE/d ln V was on average 1.0 eV from the measured one and its dE/dP 7 meV per GPa, though a soft crystal's error per GPa can be many times that."}, "notes": ["Its molecules, chains or layers are only weakly bound to one another, so the modulus, and any slope per GPa, is rough.", "The remaining notes are on the crystal's structure and ground state.", "In a crystal of molecules, the gap in r²SCAN+rVV10 was typically 35 to 45% narrower than by G₀W₀ in our tests."], "caution": "Some of these results are doubtful; see the notes after them.", "structure": {"cell": {"a": 6.955, "b": 8.921, "c": 9.351, "alpha": 100.52, "beta": 101.96, "gamma": 107.99}, "sites": [["C", "2i", 0.0477, 0.4841, 0.1482], ["C", "2i", 0.125, 0.6345, 0.9638], ["C", "2i", 0.1727, 0.618, 0.1107], ["C", "2i", 0.1877, 0.8839, 0.5942], ["C", "2i", 0.2303, 0.1338, 0.7786], ["C", "2i", 0.2405, 0.0643, 0.635], ["C", "2i", 0.2747, 0.2995, 0.8312], ["C", "2i", 0.2951, 0.1681, 0.5409], ["C", "2i", 0.33, 0.3999, 0.7374], ["C", "2i", 0.3398, 0.3356, 0.5936], ["C", "2i", 0.3458, 0.0918, 0.1563], ["C", "2i", 0.3653, 0.2026, 0.305], ["H", "2i", -0.0017, 0.3743, 0.3069], ["H", "2i", 0.1465, 0.6862, 0.4246], ["H", "2i", 0.1844, 0.0507, 0.8468], ["H", "2i", 0.1816, 0.0135, 0.1], ["H", "2i", 0.2223, 0.739, 0.9351], ["H", "2i", 0.2171, 0.8754, 0.3823], ["H", "2i", 0.2641, 0.3505, 0.9425], ["H", "2i", 0.2662, 0.2759, 0.2897], ["H", "2i", 0.3093, 0.7086, 0.1968], ["H", "2i", 0.363, 0.5299, 0.7761], ["H", "2i", 0.3767, 0.4147, 0.5206], ["H", "2i", 0.4038, 0.1657, 0.0826], ["H", "2i", 0.4394, 0.0149, 0.1724], ["H", "2i", 0.5288, 0.2839, 0.3612], ["O", "2i", 0.0967, 0.4761, 0.2951], ["O", "2i", 0.1445, 0.8067, 0.6892], ["O", "2i", 0.2975, 0.0994, 0.4001], ["N", "2i", 0.1914, 0.8099, 0.4582]], "relaxed_in": "r²SCAN+rVV10", "starting_structure": "a measured one from the Crystallography Open Database"}, "values": {"gap_slope_with_pressure_meV_per_GPa": -19.4, "gap_slope_with_log_volume_eV": 0.23, "least_direct_gap_slope_with_log_volume_eV": 0.56, "hydrostatic_bulk_modulus_GPa": 12.1}, "ground_state": {"method": "r²SCAN+rVV10", "program": "dft", "energy_above_hull_meV_per_atom": 159, "band_gap_eV": 2.73, "magnetic_order": "none"}, "notes_on_the_results": {"notes": ["With 2% less and more volume (steps of 0.02 in ln V), and the shape and atoms relaxed, the pressure changes by +0.26 and −0.22 GPa, which is a bulk modulus of 12.1 GPa. Each 1% of volume changes a by 0.48%, b by 0.16% and c by 0.20%, and the angles too.", "The r²SCAN+rVV10 gap changes by −5 meV when squeezed and by +4 meV when stretched, so dE/d ln V is 0.23 eV and dE/dP is −19.4 meV per GPa.", "The least direct gap changes by −13 meV when squeezed and by +10 meV when stretched, so its dE/d ln V is 0.56 eV and its dE/dP is −46.6 meV per GPa.", "A slope of under 1 eV in the volume is within the method's error, so even its sign is unsure.", "The remaining notes are on the crystal's structure and ground state.", "Its volume ends 9% smaller than in the measured structure from which it began. The calculation leaves out thermal and zero-point expansion."]}, "run_times": {"this_property": ["r²SCAN+rVV10 relaxation in a fixed cell, 9 runs (60 atoms, 84 k-points): from 15 s (1 step) to 1.9 min (11 steps) on 16 vCPUs, summing to 12 min.", "r²SCAN+rVV10 single point with band energies, 3 runs (60 atoms, 24 k-points): from 20 s to 38 s (both of those: bands at 81 k-points) on 16 vCPUs (Intel Xeon), summing to 86 s.", "Together these used 3.6 vCPU-hours."]}}